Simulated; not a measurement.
{"step": "Ru(EtCp)2* + O* → Ru(cyclo[C(CH2CH3)CCHCHCH])(EtCp)* + OH*", "abbreviations": {"EtCp": "ethylcyclopentadienyl, C7H9"}, "face": "Ru(10-15)", "about": "Part of a network of reactions for the thermal atomic layer deposition of Ru on itself. The slab was cut from the crystal at rev-vdW-DF2's lattice (a = 2.711, c = 4.276 Å), and is 7.2 Å thick, with its lowest 50% of atoms held. It has narrow (0001) terraces, between steps of both close-packed sorts. In rev-vdW-DF2's tests of this slab with Cl, CO and an adatom, a finer k-mesh than the energies' moved an energy of adsorption by up to 0.01 eV (0.6%), a wider cell (where the site was the same) by 0.01 eV (0.6%), and more held layers by 0.13 eV (7.0%), where the percentages are of those energies' mean size.", "method": "Plane-wave PAW DFT in our DFT code. rev-vdW-DF2 made the structures and vibrations, from starts that learned potentials proposed, and r²SCAN+rVV10, optB88-vdW and RPBE are single points on those structures. optB88-vdW is close kin to rev-vdW-DF2, so their agreement shows little, and RPBE has no dispersion, so it binds large fragments too weakly. A star marks what is adsorbed. Each fragment is alone in its cell on a clean face, where a film that grows is crowded and rough. Energies are electronic, with no zero-point energy unless they say so. The slab is Ru100, with its lowest 50 atoms held, in a cell of 1.69 nm² by 25 Å, with a dipole correction. Its k-mesh is 2×2 shifted for structures and 2×2 shifted for energies, which are extrapolated from a Gaussian smearing of 0.2 eV. Each energy had a search for lower electronic states. rev-vdW-DF2's also tested for a magnet, and the other methods have spin only where it found one. Wavenumbers are with the slab held still, so by the reduced mass the stretch of a bond to one of its atoms is too low, by up to about half where that atom is much the lighter. Reactants and products are each at their lowest found, and apart, from runs that aren't among those timed here. For a metal complex that any cycle doses, a whole silane, H2, O2, O3 and N2O, that is only among the forms in which it lands from the gas. Atoms count as bonded within 1.22 times the sum of their covalent radii plus 0.1 Å, and hollows of different stacking aren't told apart.", "search": "The learned potential PET-MAD began 18 scans and 40 guesses with the bonds half made, and refined the lowest, which it also tried at 24 other places. Another learned potential climbed from 32 copies of the lowest tops. DFT tried 2 of the lowest paths, and a lower one may exist. Moves between sites and conformers are taken to be faster than the step. One calculator jumped between all these structures, which is the likely cause of any warning on its trajectory's energy.", "known_errors": ["Against 15 barriers of small molecules on Ru, Rh, Ir and NiAl, derived from measurements (three are those of functionals that match molecular beams, one of them RPBE), the mean absolute error was 0.41 eV (46% of the mean size) in rev-vdW-DF2, 0.50 (55%) in r²SCAN+rVV10, 0.35 (39%) in optB88-vdW and 0.16 (18%) in RPBE. On average rev-vdW-DF2 put the 7 from the gas 0.56 eV (77%) too low, the 5 splittings on the surface 0.29 eV (31%) too low and the 3 recombinations 0.28 eV (22%) too high. In rev-vdW-DF2, 29 differences between them of over 0.2 eV (0.87 on average) were 58% off, and 86% had the right sign. So rev-vdW-DF2 missed our pass mark (0.2 eV and 25%, with differences under 50% off and 85% right in sign). RPBE met it. Trends between faces are barely tested. No measured case had a halogen, a precursor or a large ligand, or was on Mo or a silicide.", "In all 26 whole reactions that were checked against tabulated enthalpies (of metal halides, carbonyls and RuO₄), all four methods put the way from the gaseous precursor to the film too far uphill, by a mean 1.6 to 1.9 eV a molecule (47% to 57% of the mean size). Their spread doesn't show this error, and how it's shared among the steps is unknown.", "A random 162 steps were searched again on PET-MAD alone, about three times as hard and from another seed. In rev-vdW-DF2 its top was over 0.1 eV lower (about 14% of a typical barrier) in 24, and that much higher in 11. Only 10 of the lower ones were converged saddles that lead to the products, and those were at most 0.5 eV lower.", "As a test of the program alone, VASP made r²SCAN+rVV10 single points on the same structures for 1099 steps of smaller fragments without spin. Its barriers differed from our DFT code's by a mean 0.004 eV (0.6% of their mean size), and by at most 0.03."], "outcome": "The top is a saddle that was converged on DFT's forces, with a negative curvature along its mode. DFT relaxations from its two sides gave the structures before and after it. Those could stop at 0.05 eV/Å, so either may be a shelf and no true minimum.", "top_above_the_reactants_eV": {"rev-vdW-DF2": 1.27, "r²SCAN+rVV10": 1.43, "optB88-vdW": 1.29, "RPBE": 1.22, "range": "0.21 eV, 16% of their mean size (0.16 eV without RPBE)"}, "reaction_energy_eV": {"rev-vdW-DF2": -1.92, "r²SCAN+rVV10": -1.92, "optB88-vdW": -1.94, "RPBE": -2.03, "range": "0.11 eV, 6% of their mean size (0.02 eV without RPBE)", "signs": "agree"}, "rates": {"about": "By transition-state theory, at kT/h over the highest in free energy of the top and the two sides, with no tunnelling, diffusion or count of equivalent paths. Where two fragments meet, a constant is per site, and is to be multiplied by both coverages. The adsorbate's atoms vibrate harmonically on a rigid slab, with imaginary modes and those under 50 cm⁻¹ raised to that, which understates the entropy of what is loosely bound.", "°C": [200, 300, 400], "forward": {"rev-vdW-DF2_zero_point_change_to_the_top_eV": -0.06, "rev-vdW-DF2_prefactor_over_the_top_at_300_°C_per_s": "8.0e+11", "log10_rate_constant_per_s": {"rev-vdW-DF2": [-1.0, 1.2, 2.8], "r²SCAN+rVV10": [-2.8, -0.2, 1.6], "optB88-vdW": [-1.2, 1.1, 2.7], "RPBE": [-0.4, 1.7, 3.3], "range": [2.4, 1.9, 1.7], "range_without_RPBE": [1.8, 1.4, 1.2]}}, "backward": {"rev-vdW-DF2_zero_point_change_to_the_top_eV": -0.11, "rev-vdW-DF2_prefactor_over_the_top_at_300_°C_per_s": "1.2e+12", "log10_rate_constant_per_s": {"rev-vdW-DF2": [-20.7, -15.0, -11.0], "r²SCAN+rVV10": [-22.4, -16.4, -12.2], "optB88-vdW": [-21.0, -15.3, -11.3], "RPBE": [-21.2, -15.4, -11.4], "range": [1.7, 1.4, 1.2], "range_without_RPBE": [1.7, 1.4, 1.2]}}}, "in_rev-vdW-DF2": {"apart": {"Ru(EtCp)2*": "Ru to 5 Ru; C to 1 Ru (×3); C to 2 Ru (×2); H to 1 Ru", "O*": "O to 2 Ru", "Ru(cyclo[C(CH2CH3)CCHCHCH])(EtCp)*": "Ru to 5 Ru; C to 1 Ru (×9)", "OH*": "O to 2 Ru"}, "along_the_path": {"before": {"eV_against_the_top_on_the_structures_mesh": -1.13, "parting_C10–H11_Å": 1.1, "forming_H11–O34_Å": 3.18, "bonded": "Ru to 5 Ru; H to 1 Ru (×2); C to 1 Ru (×2); C to 2 Ru (×2); O to 2 Ru"}, "top": {"eV_against_the_top_on_the_structures_mesh": 0.0, "parting_C10–H11_Å": 1.32, "forming_H11–O34_Å": 1.29, "bonded": "Ru to 5 Ru; C to 1 Ru (×3); H to 1 Ru (×2); C to 2 Ru (×2); O to 1 Ru"}, "after": {"eV_against_the_top_on_the_structures_mesh": -1.18, "parting_C10–H11_Å": 3.61, "forming_H11–O34_Å": 0.98, "bonded": "Ru to 5 Ru; C to 1 Ru (×3); H to 1 Ru (×2); C to 2 Ru (×2); O to 2 Ru"}}, "at_the_top": {"bonds_to_the_slab_Å": {"Ru1–Ru(s)": [2.66, 2.71, 2.73, 2.73, 2.77], "C10–Ru(s)": [2.25], "H23–Ru(s)": [2.01], "C25–Ru(s)": [2.36], "C26–Ru(s)": [2.24, 2.28], "H27–Ru(s)": [1.9], "C30–Ru(s)": [2.31, 2.37], "C32–Ru(s)": [2.06], "O34–Ru(s)": [1.81]}, "own_bonds_Å": {"C2–C6": 1.53, "Ru1–C9": 2.32, "C6–C9": 1.5, "Ru1–C10": 2.21, "C9–C10": 1.46, "C10–H11": 1.32, "Ru1–C12": 2.24, "C10–C12": 1.46, "Ru1–C14": 2.33, "C12–C14": 1.42, "Ru1–C16": 2.35, "C9–C16": 1.43, "C14–C16": 1.42, "C18–C22": 1.53, "C22–C25": 1.51, "C25–C26": 1.45, "C26–H27": 1.17, "Ru1–C28": 2.17, "C26–C28": 1.5, "C28–C30": 1.52, "C25–C32": 1.47, "C30–C32": 1.47}, "bader_charge_e": -1.2, "bader_charges_e": {"Ru1": 0.35, "C2": 0.03, "C6": 0.06, "C9": -0.08, "C10": -0.36, "C12": -0.12, "C14": -0.09, "C16": -0.09, "C18": 0.03, "C22": 0.04, "C25": -0.09, "C26": -0.21, "C28": -0.14, "C30": -0.21, "C32": -0.16, "O34": -0.85}, "work_function_eV": {"clean": 4.87, "with_it": 4.05}, "d_band_centre_of_the_bonded_atoms_when_clean_eV": -1.45, "largest_move_of_a_slab_atom_Å": 0.23, "wavenumbers_cm-1": "1379i 57 65 76 98 109 114 124 131 141 154 164 172 184 198 203 223 236 239 266 303 311 327 335 383 408 450 461 532 549 584 604 609 624 699 723 726 749 760 787 802 824 851 857 880 894 901 937 944 971 977 985 994 1004 1021 1030 1044 1053 1060 1074 1082 1131 1136 1200 1202 1206 1235 1239 1240 1246 1258 1305 1319 1324 1333 1352 1367 1373 1375 1415 1437 1439 1440 1449 1459 2259 2573 2878 2903 2921 2931 2935 2945 3000 3001 3003 3014 3019 3022 3053 3116 3140", "structure_Å": "Ru1 0.00 0.00 0.82; C2 2.30 0.41 4.59; H3 3.30 0.62 4.99; H4 2.25 -0.67 4.36; H5 1.57 0.60 5.39; C6 2.02 1.28 3.37; H7 2.81 1.15 2.61; H8 2.09 2.34 3.65; C9 0.66 1.08 2.76; C10 0.06 1.98 1.79; H11 0.07 3.31 1.80; C12 -1.34 1.57 1.68; H13 -2.11 2.15 1.16; C14 -1.56 0.43 2.50; H15 -2.50 -0.11 2.61; C16 -0.33 0.13 3.14; H17 -0.18 -0.70 3.84; C18 1.45 -5.33 3.10; H19 2.13 -4.74 3.74; H20 0.45 -4.87 3.16; H21 1.39 -6.34 3.52; C22 1.95 -5.37 1.65; H23 1.23 -6.05 1.12; H24 2.92 -5.89 1.58; C25 2.04 -3.98 1.06; C26 0.89 -3.17 0.73; H27 -0.11 -3.67 1.06; C28 1.07 -1.81 1.36; H29 0.59 -1.92 2.35; C30 2.56 -1.72 1.59; H31 2.95 -1.04 2.36; C32 3.08 -3.09 1.61; H33 3.78 -3.45 2.37; O34 -0.33 4.53 1.69; Ru(s) -0.72 1.16 -1.52; Ru(s) 0.58 -1.22 -1.48; Ru(s) -2.04 -1.12 -0.70; Ru(s) 1.25 2.24 -0.10; Ru(s) 2.58 -0.13 -0.09; Ru(s) 0.53 -5.95 -0.76; Ru(s) 1.87 -3.65 -1.27; Ru(s) -0.79 -3.54 -0.71; Ru(s) 4.01 -2.47 -0.13; Ru(s) 0.05 4.67 -0.08"}}, "notes": ["Whatever has over nine atoms other than H is in a wider cell than the rest. Each energy is taken against its own cell's clean slab."], "doubts": ["Some of these results are doubtful; see the notes after them."], "notes_on_the_results": {"doubts": ["Ru(EtCp)2* has a ring that lies on the slab, and holds its Ru by only one carbon, so it's well on the way to splitting.", "Ru(cyclo[C(CH2CH3)CCHCHCH])(EtCp)* has a ring that lies on the slab, and holds its Ru by only one carbon, so it's well on the way to splitting."]}, "run_times": ["a search for a fragment's poses with the learned potential PET-MAD (133 atoms): 1,521 s on 16 vCPUs (AMD EPYC).", "a search for a step's saddles with the learned potential PET-MAD (134 atoms): 1,533 s on 16 vCPUs (AMD EPYC).", "rev-vdW-DF2 search for a saddle and its ends in our DFT code, with the learned potential PET-MAD choosing the steps (134 atoms): 2,121 s on 16 vCPUs (AMD EPYC).", "rev-vdW-DF2 relaxation of a slab in our DFT code (100 atoms): 60 s on 16 vCPUs (AMD EPYC).", "rev-vdW-DF2 single point on a slab in our DFT code, with a search for lower electronic states, 3 runs (100 to 134 atoms): 44 to 1,183 s each on 16 vCPUs (AMD EPYC, Intel Xeon).", "r²SCAN+rVV10 single point on a slab in our DFT code, with a search for lower electronic states, 2 runs (100 to 134 atoms): 226 to 407 s each on 16 vCPUs (AMD EPYC, Intel Xeon).", "optB88-vdW single point on a slab in our DFT code, with a search for lower electronic states, 2 runs (100 to 134 atoms): 54 to 83 s each on 16 vCPUs (AMD EPYC).", "RPBE single point on a slab in our DFT code, with a search for lower electronic states, 2 runs (100 to 134 atoms): 59 to 190 s each on 16 vCPUs (Intel Xeon).", "searches for saddles and their ends with a learned potential, and not DFT (134 atoms): 30 s on one shared H100.", "rev-vdW-DF2 force constants of an adsorbate by finite differences in our DFT code, 6 runs (134 atoms): 1,432 to 4,299 s each on 16 vCPUs (AMD EPYC, Intel Xeon)."]}